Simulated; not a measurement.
{"formula": "CoIr3", "space_group": "Cmmm", "property": "altermagnetism and spin splitting", "method": {"name": "r²SCAN", "program": "dft", "known_error": "Its classing of a given order agreed with a second analysis for all 137 antiferromagnets in our tests, so it is as sure as the calculated order and structure."}, "notes": ["In the calculated order, spins are parallel out to 2.69 Å, and opposed in half of the Co–Co pairs at 4.63 Å and in 3/5 at 5.35 Å. The real crystal's pattern can be another.", "The values leave out spin–orbit coupling.", "The remaining notes are on the crystal's structure and ground state.", "r²SCAN puts the magnetic metals Cr, Fe and Co too low in energy beside many of their compounds, so one that has been made can seem unstable, most of all where that element is among its competing phases.", "r²SCAN can give a metal moments that are too large, or that the real one lacks, and can choose the wrong order."], "caution": "The crystal's structure or ground state is in some doubt; see the notes after the results.", "structure": {"cell": {"a": 5.351, "b": 7.556, "c": 2.688}, "sites": [["Co", "2a", 0, 0, 0], ["Ir", "2b", 0.5, 0, 0], ["Ir", "4f", 0.25, 0.25, 0.5]], "relaxed_in": "r²SCAN", "starting_structure": "a calculated one from the Alexandria database"}, "values": {"is_altermagnet": false, "largest_spin_moment_within_a_sphere_μB": 2.06}, "ground_state": {"method": "r²SCAN", "program": "dft", "energy_above_hull_meV_per_atom": 21, "magnetic_order": "antiferromagnetic"}, "notes_on_the_results": {"notes": ["It isn't an altermagnet, since a translation takes one spin's atoms to the other's, which makes the two spins' bands the same at every k-point. None of the orders that were searched is one.", "The remaining notes are on the crystal's structure and ground state.", "Another structure of this formula, one built by analogy with a form of NiIr₃, in space group I4/mmm, lies 18 meV per atom below the crystal."]}}